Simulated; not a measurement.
{"formula": "Na3Tl3CaI8", "space_group": "R-3m", "property": "lattice thermal conductivity", "of": {"temperature_K": 600}, "method": {"name": "the phonons' Boltzmann equation with three-phonon, four-phonon and isotope scattering, and wave-like tunnelling between branches, on forces from r²SCAN+rVV10", "program": "The DFT code, phono3py 4.13 and FourPhonon 1.3, with our own scripts for the force constants", "known_error": "In our tests near 300 K, some in PBEsol, crystals that were too anharmonic for this method or had imaginary modes came out at 0.3 to 4 times the measured value."}, "notes": ["The crystal is taken as perfectly ordered, and any mixing of its elements on one kind of site, as in a solid solution, would usually lower the conductivity, and greatly if their masses differ widely.", "An element's sites are numbered in the order in which the structure lists them.", "Wavevectors q are in the reciprocal axes of the conventional cell.", "The vibrations are calculated without spin–orbit coupling, which can shift them with such heavy atoms.", "The remaining notes are on the crystal's structure and ground state.", "Without spin–orbit coupling, the gap in r²SCAN+rVV10 of a halide of Tl or Pb is typically about 10% too narrow.", "With spin–orbit coupling a gap in r²SCAN+rVV10 is usually too narrow, so it needn't be nearer the real one than the gap without."], "caution": "Some of these results are doubtful; see the notes after them.", "values": {"conductivity_W_per_m_K": null}, "structure": {"cell": {"a": 9.181, "c": 24.168}, "sites": [["Na", "9d", 0.5, 0, 0.5], ["Tl", "9e", 0.5, 0, 0], ["Ca", "3b", 0, 0, 0.5], ["I", "6c", 0, 0, 0.2406], ["I", "18h", 0.1642, 0.8358, 0.5732]], "relaxed_in": "r²SCAN+rVV10", "starting_structure": "a calculated one from the Alexandria database"}, "ground_state": {"method": "r²SCAN+rVV10", "program": "dft", "energy_above_hull_meV_per_atom": 24, "magnetic_order": "none"}, "notes_on_the_results": {"notes": ["The conductivity isn't settled, since in displacements as large as thermal motion's at 600 K the cubic forces are 48.3% of the harmonic ones, and we trust force constants of the lattice at rest only up to 30%. The fitted force constants give no imaginary phonon.", "Its phonons' widths are on average 19.8% of their frequencies, counting none as over 100%, where we trust this perturbation theory only up to 8%. Without four-phonon scattering, whose calculated rates are unsure once they are so high, the mean width would be 8.2%. The solution itself came to 0.25 W/(m K), as a mean over directions. That and the figures below may be far off, and count as no values. In our tests, crystals that were too anharmonic mostly came out at 0.4 to 0.9 times their measured conductivities, but CuI at 4 times. The force constants were fitted to the forces in 84 randomly displaced supercells, with Born charges found by perturbation theory with r²SCAN.", "By direction, the solution came to 0.22 W/(m K) in the plane of a and b, and 0.30 along c.", "The heat capacity is 1.05 MJ/(m³ K). In displacements as large as classical thermal motion's, the cubic forces are 48% of the harmonic ones. The strongest bonds set that figure, which says little of a loosely held atom. Over all the modes, most of which carry little heat, the phonons' widths are on average 19.8% of their frequencies, and would be 8.2% without four-phonon scattering. Four-phonon collisions make 25% of the scattering of those that carry the heat.", "Half of the heat is carried by phonons below 18 cm⁻¹, and nine tenths below 41, in a spectrum that reaches 194 and whose widest gap runs from 95 to 122. Half is carried by free paths of over 4.5 nm, in modes that hold 1.3% of the heat capacity. Half is carried by phonons that are faster than 1.0 km/s, and half by those that live longer than 3.6 ps. These medians follow whichever modes still carry the heat, so more scattering can raise them.", "By frequency, in steps of 10 cm⁻¹ from zero, the shares of the heat are 16, 41, 25, 8, 2, 2 and 3%, with 4% above 70. By branch, counted from the lowest at each wavevector, the first 6 carry 29, 22, 19, 6, 3 and 3%, and the other 39 together 18%.", "These are the 8 modes with the largest shares of the heat on this mesh of 441 wavevectors, each with its number of equivalent wavevectors, its frequency, speed and lifetime, and their joint share: branch 3 at q = (0, 0, 1/3), ×2, 11 cm⁻¹, 2.3 km/s, 25 ps, 4.4%; branch 2 at q = (0, 1/7, 1/3), ×6, 8 cm⁻¹, 1.0 km/s, 36 ps, 3.9%; branch 3 at q = (1/7, 0, 1/3), ×6, 17 cm⁻¹, 2.1 km/s, 7.1 ps, 3.5%; branch 3 at q = (1/7, 0, 0), ×6, 13 cm⁻¹, 2.3 km/s, 4.8 ps, 3.4%; branch 1 at q = (0, 1/7, 1/3), ×6, 7 cm⁻¹, 0.91 km/s, 34 ps, 3.0%; branch 2 at q = (1/7, 0, 0), ×6, 8 cm⁻¹, 1.7 km/s, 6.7 ps, 2.6%; branch 1 at q = (1/7, 0, 1/3), ×6, 9 cm⁻¹, 1.6 km/s, 8.3 ps, 2.2%; branch 1 at q = (1/7, 0, 2/3), ×6, 11 cm⁻¹, 0.98 km/s, 21 ps, 1.8%. The modes nearest Γ also stand for the longer waves that the mesh misses, so their shares, and those of the lowest frequencies, depend on the mesh. The four-phonon rates are sampled at random, so the lifetime and share of a mode that is scattered mostly that way can be far off.", "It would be 24% higher without four-phonon scattering, the same with one isotope of each element, and the same by relaxation times. Tunnelling between modes gives 43% of it, or 0.11 W/(m K), which is left out of the shares of the heat above. Our own correction for the longest sound waves, which phono3py's mesh samples poorly, gives 6% of the conductivity. In grains of 100 nm, whose walls scatter every phonon, it is 0.23 W/(m K), or 92% as much. That includes 0.11 W/(m K) of tunnelling, which was calculated again with the walls' scattering added to the modes' widths. Of the heat in those grains, tunnelling aside, half is carried below 19 cm⁻¹ and nine tenths below 45, and the lowest three branches carry 67%. With tunnelling, the conductivity within such a grain is 0.21 W/(m K) along a, 0.21 along b and 0.28 along c. Tunnelling isn't calculated again for the mean values without four-phonon scattering and with one isotope of each element, but is held at 0.11 W/(m K).", "By the fitted force constants, the lowest optical mode at Γ is 22 cm⁻¹, moving the atoms mostly perpendicular to c, with 72% of its kinetic energy on Tl and 26% on I (26% on I2); and the lowest mode of the waves that double the cell, at q = (0, 1/2, 1), is 13 cm⁻¹, with 49% of its kinetic energy on Tl and 47% on I (34% on I2 and 13% on I1). Under 40 cm⁻¹ the fit can be off by tens of cm⁻¹, and can hide a weak instability. A mode can be low because its atoms are heavy, so these shares needn't show which atom is held most loosely.", "At 600 K its phonons are strongly damped. Heat then also shifts their frequencies, which is left out, and can change the value by a third or more.", "A separate calculation of its harmonic spectrum, by frozen waves, found no imaginary mode at its own wavevectors."]}, "run_times": {"this_property": ["Drawing of randomly displaced supercells: 1 s on 4 vCPUs (Intel Xeon).", "r²SCAN+rVV10 single point, 82 runs: from 8 s (60 atoms, 2 k-points) to 65 s (75 atoms, 4 k-points) on 16 vCPUs, summing to 33 min.", "r²SCAN+rVV10 single point, 6 runs (45 atoms, 2 k-points): 46 to 93 s each on 4 vCPUs (Intel Xeon), summing to 7.0 min.", "r²SCAN DFPT permittivity and Born charges with their ground state (15 atoms, 16 k-points, further k-points of its own for the field's response): 25 s on 16 vCPUs (Intel Xeon).", "phono3py and FourPhonon, phonon Boltzmann transport with three-phonon scattering and randomly sampled four-phonon processes, after a fit of force constants to given forces (15 atoms, 441 three-phonon q-points): 3.1 min on 16 vCPUs (AMD EPYC).", "Together these used 10 vCPU-hours."]}}